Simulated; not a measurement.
{"formula": "Y3ONS2", "space_group": "C2/m", "property": "point defect", "of": {"defect": "Y vacancy", "site": ["Y", "4i", 0.1967, 0, 0.672]}, "method": {"name": "r²SCAN supercell at one k-point, searched from several starting structures in PBEsol, corrected for its size, and set against HSE06's band edges", "program": "VASP 6.6.1, with our DFT code for the band edges and the permittivity, and pydefect 0.10.1 for the correction"}, "notes": ["At a charge of −1 or above, the vacancy's holes can bond the anions around it in many ways. So further starting structures brought those anions together, or moved one towards the empty site. The most promising new structures, if any, were also relaxed in r²SCAN, and count where it finds them clearly lower. A still lower one isn't ruled out.", "N₂ and O₂ are taken as no richer than at 1000 K and 1 bar, and all else is at 0 K.", "The remaining notes are on the crystal's structure and ground state.", "The gap in r²SCAN is typically 20 to 30% too narrow, by our tests."], "caution": "Some of these results are doubtful; see the notes after them.", "structure": {"cell": {"a": 15.134, "b": 3.825, "c": 9.522, "beta": 99.54}, "sites": [["Y", "4i", 0.0524, 0, 0.2625], ["Y", "4i", 0.1967, 0, 0.672], ["Y", "4i", 0.3895, 0, 0.0555], ["O", "4i", 0.4599, 0, 0.8613], ["N", "4i", 0.0951, 0, 0.8055], ["S", "4i", 0.2152, 0, 0.1519], ["S", "4i", 0.3648, 0, 0.5302]], "relaxed_in": "r²SCAN", "starting_structure": "a calculated one, made by putting other elements into a structure from the Materials Project or the Crystallography Open Database and relaxing it with the learned potential PET-OMat"}, "values": {"host_band_gap_eV": 3.24, "stable_charges": null, "transition_levels": [{"charges": "+3/+2", "above_valence_band_eV": 0.48, "below_conduction_band_eV": 2.75}, {"charges": "+2/+1", "above_valence_band_eV": 0.76, "below_conduction_band_eV": 2.48}, {"charges": "+1/0", "above_valence_band_eV": 1.37, "below_conduction_band_eV": 1.87}, {"charges": "0/-1", "above_valence_band_eV": null, "below_conduction_band_eV": null}, {"charges": "-1/-2", "above_valence_band_eV": null, "below_conduction_band_eV": null}, {"charges": "-2/-3", "above_valence_band_eV": 1.85, "below_conduction_band_eV": 1.39}], "formation_energy_with_fermi_level_at_valence_band_top_eV": {"+3": 2.96, "+2": 3.44, "+1": 4.19, "0": 5.56, "-1": null, "-2": 8.32, "-3": 10.17}, "formation_energy_with_fermi_level_in_mid_gap_eV": null, "growth_for_these_energies": {"favours_the_defect": "most", "chemical_potentials_from_elements_at_0_K_eV": {"Y": -3.03}, "in_equilibrium_with": ["the phases into which the crystal would decompose, in its place", "N₂ gas at 1000 K and 1 bar", "solid Y₄N₂S₃ from the Materials Project", "solid Y₂S₃ (structure by analogy)"]}, "opposite_growth": {"chemical_potentials_from_elements_at_0_K_eV": {"Y": -1.42}, "in_equilibrium_with": ["the phases into which the crystal would decompose, in its place", "solid Y₄N₂S₃ from the Materials Project", "solid YN from the Materials Project", "solid Y₅S₆ from Alexandria"], "adds_to_formation_energy_eV": 1.61}, "unpaired_electrons": {"+3": 0, "+2": 1, "+1": 0, "0": 1, "-1": 0, "-2": 1, "-3": 0}}, "ground_state": {"method": "r²SCAN", "program": "our DFT code", "energy_above_hull_meV_per_atom": 7, "magnetic_order": "none"}, "notes_on_the_results": {"notes": ["Charges from +3 to −3 were calculated, in a supercell of 56 atoms whose images lie 9.5 Å apart. There, at one mean-value k-point, away from Γ, VASP relaxed 34 defect structures with PBEsol, and then, with r²SCAN, the best at each charge that the defect held. A relaxation stops, often at its first step in the second functional, once it is predicted to gain under 4 meV more in the first or 8 meV in the second, and that gain is counted. One that runs out of steps may have up to 50 meV left. The size correction (after Kumagai and Oba) uses a static permittivity of 12.4 to 14.9 by axis. Of three sites it is on the one that is lowest at a charge of −3, by 0.70 and 1.50 eV in PBEsol. Its other charges were started only there, and on another site its levels may differ.", "Aligned by the mean electrostatic potential, HSE06's valence-band top lies 0.49 eV below r²SCAN's, and its conduction-band bottom 0.16 eV above r²SCAN's, whose gap is 2.59 eV with the supercell's settings. Unless it is said below, a deep level stays put while those edges move, so its depth changes by that edge's shift.", "At a charge of −3, its nearest N (at first 2.15 Å away) moves about 0.35 Å outwards. At a charge of −2, with one unpaired electron and 74% of the atoms' spin on one N, its nearest N (at first 2.15 Å away) moves about 0.2 Å outwards. At a charge of 0, with one unpaired electron and 69% of the atoms' spin on one S and one N, one S atom nearby moves 2.0 Å towards the site, and then has 1 N at 1.65 Å. At a charge of +1, one S atom nearby moves 2.3 Å, into the empty site, and then has 1 N at 1.63 Å and 1 S at 2.27 Å. At a charge of +2, with one unpaired electron and 72% of the atoms' spin on one S and one N, one S atom nearby moves 2.6 Å, into the empty site, and then has 1 N at 1.57 Å and 1 S at 2.21 Å.", "At a charge of −1 it or the atoms near it can rearrange, but the best such structure that was found misses being stable by 0.29 eV where it comes nearest: one S atom nearby moves 1.5 Å towards the site, and then has 1 N at 1.77 Å.", "These energies put the crystal 7 meV per atom above its competing phases of other formulas, which is within the functional's error, so it is taken as level with them, which narrows the chemical potentials' range or fixes them.", "The following capture's numbers are only for information, and aren't settled, since the energy of one of its two charges isn't. At a charge of −1 the defect can capture a hole from the valence-band top, which frees 1.67 eV. The atoms then move, by 4.8 amu^½ Å in mass-weighted distance, and give 0.85 eV to phonons, so the emission peaks at 0.82 eV. Of that relaxation, 0.19 eV is the correction for the cell's size, mostly for the ions' polarisation beyond it. The motion and its forces are only those within the cell. By the forces that set off that motion, the phonons' mean energy is 46 meV, and so the Huang–Rhys factor is 19. That makes the band 0.47 eV wide at half its height in the cold, and 0.55 eV at 300 K. The two states' parabolas cross 0.19 eV up, which is the classical barrier to capture without light. Any error in HSE06's gap passes into these energies. This capture is at the level (0/−1), 1.67 eV above the valence-band top and 1.57 eV below the conduction-band bottom. That isn't among the levels above, since the state at a charge of −1 misses being stable by 0.29 eV where it comes nearest. In that state, one S atom nearby moves 1.5 Å towards the site, and then has 1 N at 1.77 Å.", "The closed shell at a charge of −1 came out unstable beside a stable open one, from whose structure it wasn't started. So a lower form or spin of it may have been missed, and its energy and levels aren't settled. That charge may be the lowest in mid-gap, so the energy there isn't settled.", "These numbers aren't settled, and are only for information. The charges that came out stable are +3, +2, +1, 0, −2 and −3. With the Fermi level at the valence-band top, the formation energy came out at 7.23 eV at a charge of −1. Counted from the valence-band top, the runs put the level (0/−2) at 1.38 eV. In mid-gap the formation energy came out at 5.08 eV.", "The size correction reaches 1.8 eV, so the energy at a charge of −3 is less sure. The level (+3/+2) lies inside r²SCAN's own valence band, and would leave the gap if it moved with that edge to HSE06's. Its structure at a charge of +3 isn't described here, and may differ by bonds that are broken or made. Only the nearest neighbours are listed, so longer bonds may be left out. HSE06 often makes so wide a gap too narrow, by a few tenths of an eV or, in the widest, by over 2 eV, so levels may lie further from one edge or both than is given, and one just inside the true gap may be missed. The edges' error also passes into the formation energies of charged states, and of those with a shallow or localised carrier."], "on_the_method": {"known_error": "This sort of defect wasn't checked systematically, but donors' levels deeper than 0.1 eV were 0.4 eV from measured ones on average, and anion vacancies' 0.6 eV; formation energies were 0.5 eV off for Schottky and Frenkel pairs, nearly all in halides, and a like calculation of neutral oxygen vacancies was 0.8 eV off."}}, "run_times": {"this_property": ["Our DFT code, r²SCAN single point (14 atoms, 36 k-points): 8 s on 4 vCPUs (AMD EPYC).", "Our DFT code, HSE06 single point with band energies (14 atoms, 36 k-points, bands at 3 k-points): 80 s on 16 vCPUs (AMD EPYC).", "Our DFT code, r²SCAN single point with band energies (14 atoms, 81 k-points, bands at 4 k-points): 13 s on 4 vCPUs (AMD EPYC).", "Our DFT code, r²SCAN DFPT Γ-point phonons, permittivity and Born charges with their ground state (14 atoms, 60 k-points, further k-points of its own for the field's response): 60 s on 16 vCPUs (AMD EPYC).", "pydefect, finite-size charge corrections, 40 runs: 2 to 3 s each on 4 vCPUs, summing to 98 s.", "Its runs, timed or not, include those on the perfect crystal, and any on an element, but not those behind its hull of competing phases."]}}